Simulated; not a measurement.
{"title": "Sn dissolved in V₂N", "series": ["Guests in V₂N, between the sites", "Guests in V₂N, on the N site", "Guests in V₂N, on the V site", "Sn in conducting nitrides, between the sites", "Sn in conducting nitrides, on a metal's site", "Sn in conducting nitrides, on a non-metal's site"], "method": "Plane-wave PAW DFT in our DFT code, in a neutral periodic cell of the ideal crystal, of fixed size, at 0 K, with no zero-point energy or spin–orbit coupling. The learned potential PET-MAD-S 1.6 proposed starting structures, and gives none of the values. r²SCAN relaxed them with quicker settings: a 2×2×2 k-mesh, a smearing of 0.2 eV, coarser grids, larger cores for a host's late metals, and plane waves that fade out around 390 eV. r²SCAN's energies are single points at those structures, on a 6×6×6 mesh (interpolated from a coarser one) with that cutoff at 510 eV and a search for lower electronic and magnetic states, and are extrapolated from a smearing of 0.1 eV to none. PBEsol, RPBE and optB86b-vdW gave single points on the coarse mesh, with spin only where r²SCAN has moments and with those structures stretched to each one's own lattice, and take r²SCAN's correction for the mesh.", "definitions": "A solution energy is that of putting one guest atom in the crystal, and is positive where that costs energy. The guest comes from white (β) Sn. A removed host atom goes to a reservoir at either of two limits. Each is where the host meets that pure element (body-centred cubic V; N₂ gas) or, if that comes first, where the other element's vacancies cost nothing. Each method has its own limits, which are named as in r²SCAN. These are outer bounds, which ignore antisites, the host's other compounds and any that the guest would form. A relaxation volume is by how much the defect would swell the crystal at a fixed shape (which the bulk modulus also assumes), from the cell's pressure. The strain energy is roughly what that swelling would take off the solution energy, and hasn't been taken off. A route's highest saddle includes the making of any vacancy, and so is its activation energy in equilibrium, along its easiest direction. Routes and sites that aren't listed aren't compared, and may be lower.", "known_errors": "These solution energies haven't been checked against measurements. Interstitials' barriers in compounds haven't been checked against measurements. In compounds, activation energies were on average 51% off the measured ones, and 9 of 10 were too high. That misses our mark for the values. In tests, a final mesh 1.6 times as dense moved 9 solution energies by 0.03 eV on average (0.9% of their size, and 0.06 eV at most). Cells of twice the size moved 15 solution energies by 0.05 eV on average (1.4% of their size, and 0.19 eV at most). VASP in our DFT code's place moved 9 solution energies by 0.01 eV on average (0.3% of their size, and 0.03 eV at most).", "doubts": ["Some of these results are doubtful; see the notes after them."], "host": {"name": "V₂N", "structure": "ε-Fe₂N type, a hexagonal metal with half its octahedral holes filled", "space_group": "P-31m (162)", "r²SCAN lattice constants, Å": [4.876, 4.876, 4.515], "r²SCAN bulk modulus, GPa": 287, "supercell": "108 sites, at least 10.75 Å from their images", "formation energy, eV per atom": {"r²SCAN": -1.1, "PBEsol": -1.12, "RPBE": -0.85, "optB86b-vdW": -1.1}, "r²SCAN mean Bader charges, e": {"V": 0.89, "N": -1.79}, "r²SCAN chemical potentials, in eV from the pure elements'": {"V-rich": {"V": 0.0, "N": -3.29}, "N-rich": {"V": -1.64, "N": 0.0}}}, "sites": {"on the V site": {"solution energy, eV": {"against pure V": {"r²SCAN": 4.44, "PBEsol": 4.33, "RPBE": 4.22, "optB86b-vdW": 4.34}, "V-rich": {"r²SCAN": 4.44, "PBEsol": 4.33, "RPBE": 4.22, "optB86b-vdW": 4.34}, "N-rich": {"r²SCAN": 2.79, "PBEsol": 2.64, "RPBE": 2.95, "optB86b-vdW": 2.7}}, "agreement": "r²SCAN, PBEsol, RPBE and optB86b-vdW put its value against pure V from 4.22 to 4.44 eV, a spread of 5% of r²SCAN's value.", "in r²SCAN": {"guest's nearest atoms' distances, Å": {"N": [2.2, 2.23, 2.23], "V": [2.69, 2.72, 2.72, 2.85, 2.85, 2.85, 2.85]}, "guest's Bader charge, e": 0.23, "guest's Bader volume, Å³": 16.9, "guest's moment, μB": 0.0, "relaxation volume, Å³": 8.4, "those distances in the perfect crystal, Å": {"N": [1.98, 1.98, 1.98]}, "guest's distance from the site, Å": 0.11, "largest move of a host atom, Å": 0.29, "strain energy of the fixed cell, eV": 0.06, "atoms around the guest (x y z from it, Å)": "N -0.93 1.61 1.18; N -0.86 -1.54 -1.37; N 1.77 -0.03 -1.37; V 0.82 -1.42 2.14; V -1.66 0.03 2.16; V 0.80 1.45 2.16; V -0.02 -2.84 -0.13; V 2.47 -1.41 -0.13; V 2.47 1.41 -0.15; V -2.46 -1.43 -0.15; V -2.49 1.42 -0.06; V 0.01 2.86 -0.06; V -1.62 -0.05 -2.41; V 0.85 1.38 -2.41; V 0.83 -1.44 -2.42; N 1.63 -2.82 1.00; N -3.25 0.01 -1.26; N 1.61 2.82 -1.26"}}, "on the N site": {"solution energy, eV": {"against pure N": {"r²SCAN": 9.21, "PBEsol": 9.37, "RPBE": 8.4, "optB86b-vdW": 9.12}, "V-rich": {"r²SCAN": 5.92, "PBEsol": 5.99, "RPBE": 5.85, "optB86b-vdW": 5.83}, "N-rich": {"r²SCAN": 9.21, "PBEsol": 9.37, "RPBE": 8.4, "optB86b-vdW": 9.12}}, "agreement": "r²SCAN, PBEsol, RPBE and optB86b-vdW put its value against pure N from 8.40 to 9.37 eV, a spread of 11% of r²SCAN's value.", "in r²SCAN": {"guest's nearest atoms' distances, Å": {"V": [2.36, 2.36, 2.36, 2.69, 2.69, 2.69, 2.87, 2.88, 2.88]}, "guest's Bader charge, e": -1.06, "guest's Bader volume, Å³": 20.3, "guest's moment, μB": 0.0, "relaxation volume, Å³": 19.1, "those distances in the perfect crystal, Å": {"V": [1.98, 1.98, 1.98, 1.98, 1.98, 1.98]}, "guest's distance from the site, Å": 1.0, "largest move of a host atom, Å": 0.73, "strain energy of the fixed cell, eV": 0.29, "atoms around the guest (x y z from it, Å)": "V -2.36 0.00 0.02; V 1.18 2.04 0.02; V 1.18 -2.04 0.02; V -0.83 -1.44 2.11; V -0.83 1.44 2.11; V 1.66 0.00 2.11; V -0.83 1.44 -2.35; V -0.83 -1.44 -2.35; V 1.66 0.00 -2.35; N -2.53 1.45 -1.28; N -2.53 -1.45 -1.28; N 0.01 2.91 -1.28; N 2.52 1.46 -1.28; N 2.52 -1.46 -1.28; N 0.01 -2.91 -1.28; V -1.60 2.77 -0.11; V -1.60 -2.78 -0.11; V 3.21 0.00 -0.11; N 0.00 0.00 -3.46", "each Wyckoff site's energy over the lowest, with the quicker settings, eV": [["1a", 0.0], ["2d", 0.25]]}}, "added, as an interstitial": {"solution energy, eV": {"r²SCAN": 7.31, "PBEsol": 7.35, "RPBE": 7.15, "optB86b-vdW": 7.12}, "agreement": "r²SCAN, PBEsol, RPBE and optB86b-vdW put it from 7.12 to 7.35 eV, a spread of 3% of r²SCAN's value.", "in r²SCAN": {"form": "The guest lies off the sites, 0.98 Å from the nearest. Empty or shared sites: N (1.0 Å from the guest), V (1.6 Å from the guest), V (1.6 Å from the guest), V (1.6 Å from the guest). An atom of V (2.4 Å from the guest) lies off the sites, 1.93 Å from an atom of N. An atom of V (2.4 Å from the guest) lies off the sites, 1.93 Å from an atom of N. An atom of V (2.4 Å from the guest) lies off the sites, 1.93 Å from an atom of N. An atom of N (3.1 Å from the guest) lies off the sites, 1.96 Å from an atom of V.", "guest's nearest atoms' distances, Å": {"V": [2.38, 2.38, 2.38, 2.67, 2.67, 2.67, 2.86, 2.86, 2.86]}, "guest's Bader charge, e": -0.89, "guest's Bader volume, Å³": 20.0, "guest's moment, μB": 0.0, "relaxation volume, Å³": 24.5, "atoms around the guest (x y z from it, Å)": "V 1.42 1.86 0.42; V -2.33 0.30 0.42; V 0.90 -2.16 0.42; V -0.86 1.44 -2.08; V -0.81 -1.46 -2.08; V 1.67 0.03 -2.08; V -0.83 -1.40 2.36; V -0.79 1.42 2.36; V 1.62 -0.02 2.36; N 0.00 0.00 -3.10; N -2.55 1.51 -1.07; N 2.58 1.45 -1.07; N -0.03 -2.96 -1.07; N -2.51 -1.44 1.30; N 2.51 -1.46 1.30; N 0.01 2.90 1.30; V -1.65 -2.81 0.14; V 3.26 -0.02 0.14; V -1.61 2.84 0.14", "strain energy of the fixed cell, eV": 0.48}}}, "compared": {"V-rich": {"lowest of these sites": {"r²SCAN": "V site", "PBEsol": "V site", "RPBE": "V site", "optB86b-vdW": "V site"}, "each route's highest saddle over the guest on its lowest site, eV": {"as an interstitial": {"r²SCAN": 5.3, "PBEsol": 5.39, "RPBE": 5.12, "optB86b-vdW": 5.06}, "by V vacancies": {"r²SCAN": 4.94, "PBEsol": 5.29, "RPBE": 4.6, "optB86b-vdW": 5.05}}, "lowest of these routes": {"r²SCAN": "by V vacancies", "PBEsol": "by V vacancies", "RPBE": "by V vacancies", "optB86b-vdW": "by V vacancies"}}, "N-rich": {"lowest of these sites": {"r²SCAN": "V site", "PBEsol": "V site", "RPBE": "V site", "optB86b-vdW": "V site"}, "each route's highest saddle over the guest on its lowest site, or in a pair with a vacancy where that lies lower, eV": {"as an interstitial": {"r²SCAN": 7.24, "PBEsol": 7.17, "RPBE": 6.53, "optB86b-vdW": 6.94}, "by V vacancies": {"r²SCAN": 3.6, "PBEsol": 3.7, "RPBE": 3.47, "optB86b-vdW": 3.65}}, "such a pair's depth under the lowest site, with its vacancy paid for and with no clusters, eV": {"on V sites": {"r²SCAN": 0.3, "PBEsol": 0.1, "RPBE": 0.14, "optB86b-vdW": 0.24}}, "lowest of these routes": {"r²SCAN": "by V vacancies", "PBEsol": "by V vacancies", "RPBE": "by V vacancies", "optB86b-vdW": "by V vacancies"}}}, "notes_on_the_results": {"doubts": ["The route by V vacancies has doubts, which its own record lists."]}, "run_times": ["r²SCAN relaxation of the perfect supercell, in our DFT code (108 atoms): 55 s on 16 vCPUs (AMD EPYC).", "r²SCAN single points at the full cutoff, on the fine mesh with a search for lower electronic states, and on the coarse mesh, in our DFT code (108 atoms): 657 s on 16 vCPUs (AMD EPYC).", "single points in PBEsol, RPBE, optB86b-vdW, in our DFT code (108 atoms): 103 s on 8 vCPUs (AMD EPYC).", "relaxations of a reference crystal or molecule in each functional, in our DFT code, 8 runs (1 to 9 atoms): 8 to 49 s each on 8 vCPUs (AMD EPYC).", "a search for single sites' forms with the learned potential PET-MAD-S 1.6, which only proposes structures, 2 runs (108 atoms): 64 to 213 s each on 4 vCPUs (Intel Xeon).", "r²SCAN relaxations of one site, in our DFT code, 2 runs (108 atoms): 83 to 473 s each on 8 vCPUs (AMD EPYC 9755, Intel Xeon 6975P-C).", "r²SCAN single points at the full cutoff, on the fine mesh with a search for lower electronic states, and on the coarse mesh, in our DFT code, 5 runs (108 to 109 atoms): 36 to 59 s each on one H100.", "single points in PBEsol, RPBE, optB86b-vdW, in our DFT code, 3 runs (108 to 109 atoms): 11 to 32 s each on one H100.", "a search for forms and paths with the learned potential PET-MAD-S 1.6, which only proposes structures (109 atoms): 3,215 s on 8 vCPUs (Intel Xeon).", "a stretch of the search for the lowest path, which is many r²SCAN relaxations and elastic bands, in our DFT code (109 atoms): 321 s on one H100."]}